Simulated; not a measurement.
{"material": "amorphous B₀.₆Si₀.₄O₁.₇ on GaN", "family": "amorphous insulators on GaN and silicon carbide", "design": {"channel": "GaN", "host": "B", "guest": "Si", "share": 0.4, "nitrogen": 0}, "what": "one periodic stack of amorphous B₀.₆Si₀.₄O₁.₇ and GaN(0001), with two interfaces", "formula": "Ga120B30H18N120O94Si20", "method": "Quenched from the melt with the learned potential PET-MAD, and partly relaxed in r²SCAN with the channel's inner planes held. The barriers use this stack's line-up, HSE06 edges for the channel, and dielectric-dependent PBE0 edges for the vibrating glass. The channel is two mirrored halves, whose backs are capped with hydrogen and face each other across a gap.", "check_against_measurements": {"summary": "Barriers for holes were compared with 18 photoemission values from three groups, mostly of simple oxides on GaN. A change of insulator within one group's values was 0.63 eV off, against 1.03 eV for predicting no change, but among the metal oxides alone it was hardly better than predicting no change. Barriers for electrons failed the same check (1.6 eV off, no better than no change), and oxynitrides, the interface's own dipole and the other properties are unchecked.", "properties": {"barrier for holes": {"bar": "missed, with an error in a change of 0.63 eV, where 0.5 was allowed and predicting no change gives 1.03", "least_change_taken_as_resolved": "0.65 eV"}}, "failed": {"barrier for electrons": "an error in a change of 1.63 eV, against a bar of 0.50 and 1.60 for predicting no change"}}, "known_limit": "Against 12 measured cases on GaN and SiC, ten of this method's conduction edges were within about 0.8 eV, as often high as low. MgO's was about 3 eV too low, and that of an oxide of Al and Ti 1.5 eV too high. So a change in the barrier for electrons between insulators was no better than predicting none.", "caveats": ["By our own rule, a cell is partly crystallised if its cations' strongest Bragg peak is over half a perfect crystal's. Glassy ones have 0.15 to 0.4 of it, and some lie between.", "The hybrid's gaps of these glasses can miss those of real films by about 2 eV either way. Silica's is 9.9 eV against a measured 8.9 (Afanas'ev and Stesmans, 2000), and MgO's barriers on GaN are 2.3 eV for holes and 0.1 for electrons, against a measured 1.2 and 2.8 (Supardan and colleagues, 2019)."], "quench_ps": 13.8, "partly_crystallised": false, "strongest_bragg_peak_of_the_cations": 0.215, "barriers_ev": {"electrons": 5.172, "holes": 2.163}, "r2scan_gap_at_one_k_point_ev": 0.897, "largest_force_left_ev_angstrom": 0.118, "structure_from_learned_potential": {"lattice_angstrom": [[9.567, 5.524, 0.0], [-9.567, 5.524, 0.0], [0.0, 0.0, 48.558]], "sites_fractional": [["Ga", 0.0022, 0.4963, 0.5745], ["Ga", 0.1627, 0.8364, 0.5761], ["Ga", 0.9955, 0.9993, 0.5771], ["Ga", 0.161, 0.323, 0.5774], ["Ga", 0.3271, 0.666, 0.5772], ["Ga", 0.3414, 0.1669, 0.5768], ["Ga", 0.4955, 0.5046, 0.5777], ["Ga", 0.6606, 0.843, 0.5797], ["Ga", 0.4955, 0.0002, 0.5744], ["Ga", 0.6717, 0.3467, 0.5781], ["Ga", 0.8206, 0.6525, 0.5762], ["Ga", 0.8269, 0.1761, 0.5766], ["N", 0.1623, 0.6689, 0.5639], ["N", 0.3295, 0.9977, 0.5626], ["N", 0.1688, 0.16, 0.5649], ["N", 0.3247, 0.496, 0.5655], ["N", 0.4935, 0.831, 0.564], ["N", 0.5022, 0.341, 0.5644], ["N", 0.6638, 0.6751, 0.5651], ["N", 0.8304, 0.0066, 0.5658], ["N", 0.6584, 0.1708, 0.5637], ["N", 0.8398, 0.4986, 0.5621], ["N", 0.9873, 0.8273, 0.5654], ["N", 0.0013, 0.3303, 0.5631], ["Ga", 0.1664, 0.6672, 0.5238], ["Ga", 0.3329, 0.9999, 0.5232], ["Ga", 0.1674, 0.1658, 0.5243], ["Ga", 0.3323, 0.4992, 0.5246], ["Ga", 0.4995, 0.8325, 0.524], ["Ga", 0.5009, 0.3346, 0.5243], ["Ga", 0.6661, 0.6683, 0.5247], ["Ga", 0.8323, 0.0004, 0.5247], ["Ga", 0.6659, 0.1679, 0.5238], ["Ga", 0.8338, 0.4993, 0.5229], ["Ga", 0.9979, 0.8323, 0.5244], ["Ga", 0.0004, 0.3326, 0.5234], ["N", 0.0, 0.5, 0.5112], ["N", 0.1667, 0.8333, 0.5112], ["N", 0.0, 0.0, 0.5112], ["N", 0.1667, 0.3333, 0.5112], ["N", 0.3333, 0.6667, 0.5112], ["N", 0.3333, 0.1667, 0.5112], ["N", 0.5, 0.5, 0.5112], ["N", 0.6667, 0.8333, 0.5112], ["N", 0.5, 0.0, 0.5112], ["N", 0.6667, 0.3333, 0.5112], ["N", 0.8333, 0.6667, 0.5112], ["N", 0.8333, 0.1667, 0.5112], ["Ga", 0.0, 0.5, 0.4708], ["Ga", 0.1667, 0.8333, 0.4708], ["Ga", 0.0, 0.0, 0.4708], ["Ga", 0.1667, 0.3333, 0.4708], ["Ga", 0.3333, 0.6667, 0.4708], ["Ga", 0.3333, 0.1667, 0.4708], ["Ga", 0.5, 0.5, 0.4708], ["Ga", 0.6667, 0.8333, 0.4708], ["Ga", 0.5, 0.0, 0.4708], ["Ga", 0.6667, 0.3333, 0.4708], ["Ga", 0.8333, 0.6667, 0.4708], ["Ga", 0.8333, 0.1667, 0.4708], ["N", 0.1667, 0.6667, 0.4577], ["N", 0.3333, 1.0, 0.4577], ["N", 0.1667, 0.1667, 0.4577], ["N", 0.3333, 0.5, 0.4577], ["N", 0.5, 0.8333, 0.4577], ["N", 0.5, 0.3333, 0.4577], ["N", 0.6667, 0.6667, 0.4577], ["N", 0.8333, 1.0, 0.4577], ["N", 0.6667, 0.1667, 0.4577], ["N", 0.8333, 0.5, 0.4577], ["N", 0.0, 0.8333, 0.4577], ["N", 1.0, 0.3333, 0.4577], ["Ga", 0.1667, 0.6667, 0.4174], ["Ga", 0.3333, 1.0, 0.4174], ["Ga", 0.1667, 0.1667, 0.4174], ["Ga", 0.3333, 0.5, 0.4174], ["Ga", 0.5, 0.8333, 0.4174], ["Ga", 0.5, 0.3333, 0.4174], ["Ga", 0.6667, 0.6667, 0.4174], ["Ga", 0.8333, 1.0, 0.4174], ["Ga", 0.6667, 0.1667, 0.4174], ["Ga", 0.8333, 0.5, 0.4174], ["Ga", 0.0, 0.8333, 0.4174], ["Ga", 1.0, 0.3333, 0.4174], ["N", 0.0, 0.5, 0.4042], ["N", 0.1667, 0.8333, 0.4042], ["N", 0.0, 0.0, 0.4042], ["N", 0.1667, 0.3333, 0.4042], ["N", 0.3333, 0.6667, 0.4042], ["N", 0.3333, 0.1667, 0.4042], ["N", 0.5, 0.5, 0.4042], ["N", 0.6667, 0.8333, 0.4042], ["N", 0.5, 0.0, 0.4042], ["N", 0.6667, 0.3333, 0.4042], ["N", 0.8333, 0.6667, 0.4042], ["N", 0.8333, 0.1667, 0.4042], ["Ga", 0.0, 0.5, 0.3639], ["Ga", 0.1667, 0.8333, 0.3639], ["Ga", 0.0, 0.0, 0.3639], ["Ga", 0.1667, 0.3333, 0.3639], ["Ga", 0.3333, 0.6667, 0.3639], ["Ga", 0.3333, 0.1667, 0.3639], ["Ga", 0.5, 0.5, 0.3639], ["Ga", 0.6667, 0.8333, 0.3639], ["Ga", 0.5, 0.0, 0.3639], ["Ga", 0.6667, 0.3333, 0.3639], ["Ga", 0.8333, 0.6667, 0.3639], ["Ga", 0.8333, 0.1667, 0.3639], ["N", 0.1667, 0.6667, 0.3507], ["N", 0.3333, 1.0, 0.3507], ["N", 0.1667, 0.1667, 0.3507], ["N", 0.3333, 0.5, 0.3507], ["N", 0.5, 0.8333, 0.3507], ["N", 0.5, 0.3333, 0.3507], ["N", 0.6667, 0.6667, 0.3507], ["N", 0.8333, 1.0, 0.3507], ["N", 0.6667, 0.1667, 0.3507], ["N", 0.8333, 0.5, 0.3507], ["N", 0.0, 0.8333, 0.3507], ["N", 1.0, 0.3333, 0.3507], ["H", 0.3333, 1.0, 0.3297], ["H", 0.1667, 0.1667, 0.3297], ["H", 0.3333, 0.5, 0.3297], ["H", 0.5, 0.8333, 0.3297], ["H", 0.6667, 0.6667, 0.3297], ["H", 0.6667, 0.1667, 0.3297], ["H", 0.8333, 0.5, 0.3297], ["H", 0.0, 0.8333, 0.3297], ["H", 1.0, 0.3333, 0.3297], ["Ga", 0.9977, 0.4927, 0.0022], ["Ga", 0.1641, 0.8361, 0.9995], ["Ga", 0.0007, 0.9998, 0.0017], ["Ga", 0.1652, 0.3357, 0.9995], ["Ga", 0.3374, 0.671, 0.9986], ["Ga", 0.3353, 0.1714, 0.999], ["Ga", 0.4973, 0.4929, 0.9981], ["Ga", 0.6689, 0.83, 0.0013], ["Ga", 0.5037, 0.9984, 0.0008], ["Ga", 0.6636, 0.3248, 0.9996], ["Ga", 0.8344, 0.658, 0.9989], ["Ga", 0.8339, 0.1629, 0.0018], ["N", 0.1656, 0.6675, 0.0112], ["N", 0.3348, 1.0, 0.0111], ["N", 0.1673, 0.1695, 0.0131], ["N", 0.334, 0.5031, 0.0122], ["N", 0.5014, 0.8335, 0.0143], ["N", 0.5025, 0.3314, 0.0136], ["N", 0.6677, 0.6595, 0.0118], ["N", 0.834, 0.9968, 0.0141], ["N", 0.6655, 0.1614, 0.0145], ["N", 0.8304, 0.4918, 0.0135], ["N", 0.9975, 0.8285, 0.0134], ["N", 0.999, 0.3298, 0.0148], ["Ga", 0.1673, 0.6673, 0.0528], ["Ga", 0.3339, 0.0007, 0.0528], ["Ga", 0.1672, 0.1678, 0.0532], ["Ga", 0.3339, 0.5006, 0.0526], ["Ga", 0.5002, 0.8335, 0.0538], ["Ga", 0.5007, 0.3335, 0.0532], ["Ga", 0.6666, 0.6647, 0.0526], ["Ga", 0.8333, 0.9996, 0.0539], ["Ga", 0.6665, 0.1664, 0.054], ["Ga", 0.8322, 0.4986, 0.0535], ["Ga", 0.9993, 0.832, 0.0535], ["Ga", 0.0002, 0.3326, 0.0542], ["N", 0.0, 0.5, 0.0667], ["N", 0.1667, 0.8333, 0.0667], ["N", 0.0, 0.0, 0.0667], ["N", 0.1667, 0.3333, 0.0667], ["N", 0.3333, 0.6667, 0.0667], ["N", 0.3333, 0.1667, 0.0667], ["N", 0.5, 0.5, 0.0667], ["N", 0.6667, 0.8333, 0.0667], ["N", 0.5, 0.0, 0.0667], ["N", 0.6667, 0.3333, 0.0667], ["N", 0.8333, 0.6667, 0.0667], ["N", 0.8333, 0.1667, 0.0667], ["Ga", 0.0, 0.5, 0.107], ["Ga", 0.1667, 0.8333, 0.107], ["Ga", 0.0, 0.0, 0.107], ["Ga", 0.1667, 0.3333, 0.107], ["Ga", 0.3333, 0.6667, 0.107], ["Ga", 0.3333, 0.1667, 0.107], ["Ga", 0.5, 0.5, 0.107], ["Ga", 0.6667, 0.8333, 0.107], ["Ga", 0.5, 0.0, 0.107], ["Ga", 0.6667, 0.3333, 0.107], ["Ga", 0.8333, 0.6667, 0.107], ["Ga", 0.8333, 0.1667, 0.107], ["N", 0.1667, 0.6667, 0.1202], ["N", 0.3333, 1.0, 0.1202], ["N", 0.1667, 0.1667, 0.1202], ["N", 0.3333, 0.5, 0.1202], ["N", 0.5, 0.8333, 0.1202], ["N", 0.5, 0.3333, 0.1202], ["N", 0.6667, 0.6667, 0.1202], ["N", 0.8333, 1.0, 0.1202], ["N", 0.6667, 0.1667, 0.1202], ["N", 0.8333, 0.5, 0.1202], ["N", 0.0, 0.8333, 0.1202], ["N", 1.0, 0.3333, 0.1202], ["Ga", 0.1667, 0.6667, 0.1605], ["Ga", 0.3333, 1.0, 0.1605], ["Ga", 0.1667, 0.1667, 0.1605], ["Ga", 0.3333, 0.5, 0.1605], ["Ga", 0.5, 0.8333, 0.1605], ["Ga", 0.5, 0.3333, 0.1605], ["Ga", 0.6667, 0.6667, 0.1605], ["Ga", 0.8333, 1.0, 0.1605], ["Ga", 0.6667, 0.1667, 0.1605], ["Ga", 0.8333, 0.5, 0.1605], ["Ga", 0.0, 0.8333, 0.1605], ["Ga", 1.0, 0.3333, 0.1605], ["N", 0.0, 0.5, 0.1736], ["N", 0.1667, 0.8333, 0.1736], ["N", 0.0, 0.0, 0.1736], ["N", 0.1667, 0.3333, 0.1736], ["N", 0.3333, 0.6667, 0.1736], ["N", 0.3333, 0.1667, 0.1736], ["N", 0.5, 0.5, 0.1736], ["N", 0.6667, 0.8333, 0.1736], ["N", 0.5, 0.0, 0.1736], ["N", 0.6667, 0.3333, 0.1736], ["N", 0.8333, 0.6667, 0.1736], ["N", 0.8333, 0.1667, 0.1736], ["Ga", 0.0, 0.5, 0.2139], ["Ga", 0.1667, 0.8333, 0.2139], ["Ga", 0.0, 0.0, 0.2139], ["Ga", 0.1667, 0.3333, 0.2139], ["Ga", 0.3333, 0.6667, 0.2139], ["Ga", 0.3333, 0.1667, 0.2139], ["Ga", 0.5, 0.5, 0.2139], ["Ga", 0.6667, 0.8333, 0.2139], ["Ga", 0.5, 0.0, 0.2139], ["Ga", 0.6667, 0.3333, 0.2139], ["Ga", 0.8333, 0.6667, 0.2139], ["Ga", 0.8333, 0.1667, 0.2139], ["N", 0.1667, 0.6667, 0.2271], ["N", 0.3333, 1.0, 0.2271], ["N", 0.1667, 0.1667, 0.2271], ["N", 0.3333, 0.5, 0.2271], ["N", 0.5, 0.8333, 0.2271], ["N", 0.5, 0.3333, 0.2271], ["N", 0.6667, 0.6667, 0.2271], ["N", 0.8333, 1.0, 0.2271], ["N", 0.6667, 0.1667, 0.2271], ["N", 0.8333, 0.5, 0.2271], ["N", 0.0, 0.8333, 0.2271], ["N", 1.0, 0.3333, 0.2271], ["H", 0.3333, 1.0, 0.2481], ["H", 0.1667, 0.1667, 0.2481], ["H", 0.3333, 0.5, 0.2481], ["H", 0.5, 0.8333, 0.2481], ["H", 0.6667, 0.6667, 0.2481], ["H", 0.6667, 0.1667, 0.2481], ["H", 0.8333, 0.5, 0.2481], ["H", 0.0, 0.8333, 0.2481], ["H", 1.0, 0.3333, 0.2481], ["O", 0.6501, 0.8543, 0.8699], ["O", 0.4752, 0.0591, 0.7015], ["O", 0.994, 0.6799, 0.7652], ["O", 0.6526, 0.2772, 0.9629], ["O", 0.4909, 0.0076, 0.614], ["Si", 0.9357, 0.5621, 0.9436], ["O", 0.853, 0.4677, 0.9174], ["O", 0.9669, 0.9443, 0.8794], ["O", 0.5593, 0.6108, 0.8929], ["O", 0.1043, 0.5932, 0.7091], ["O", 0.7314, 0.5103, 0.6063], ["Si", 0.4313, 0.9644, 0.6744], ["Si", 0.9495, 0.0728, 0.6813], ["O", 0.8648, 0.627, 0.9625], ["O", 0.2455, 0.3806, 0.7125], ["Si", 0.7116, 0.5586, 0.7374], ["O", 0.3462, 0.0744, 0.7905], ["B", 0.0763, 0.1671, 0.7673], ["O", 0.41, 0.722, 0.8558], ["Si", 0.4238, 0.1677, 0.7119], ["O", 0.0228, 0.8919, 0.9225], ["O", 0.0742, 0.476, 0.8402], ["O", 0.4098, 0.1723, 0.6117], ["O", 0.4742, 0.5193, 0.8001], ["O", 0.3748, 0.0381, 0.6524], ["B", 0.3827, 0.321, 0.95], ["O", 0.3298, 0.1937, 0.9624], ["B", 0.1363, 0.5429, 0.8153], ["Si", 0.2396, 0.6496, 0.6901], ["O", 0.1188, 0.267, 0.6137], ["O", 0.8225, 0.3433, 0.6938], ["O", 0.2575, 0.1014, 0.7091], ["B", 0.2965, 0.8479, 0.8937], ["B", 0.2958, 0.9359, 0.798], ["O", 0.6418, 0.8184, 0.9646], ["O", 0.0072, 0.3496, 0.9228], ["O", 0.6353, 0.5561, 0.7656], ["O", 0.7018, 0.8985, 0.7823], ["O", 0.5735, 0.951, 0.7517], ["O", 0.9742, 0.0152, 0.6172], ["Si", 0.4849, 0.1939, 0.7763], ["B", 0.9815, 0.7502, 0.7443], ["O", 0.7716, 0.7431, 0.6236], ["O", 0.6135, 0.5501, 0.7117], ["O", 0.0871, 0.6793, 0.9321], ["O", 0.8324, 0.9693, 0.8237], ["O", 0.0126, 0.8485, 0.6499], ["O", 0.1351, 0.3591, 0.9631], ["Si", 0.8712, 0.3366, 0.9066], ["O", 0.9195, 0.3216, 0.6525], ["B", 0.548, 0.8049, 0.8504], ["O", 0.3066, 0.8107, 0.6811], ["B", 0.0937, 0.8161, 0.6336], ["B", 0.3416, 0.4922, 0.6977], ["O", 0.5315, 0.3423, 0.7907], ["O", 0.3177, 0.5376, 0.8879], ["O", 0.1633, 0.8949, 0.6114], ["B", 0.3268, 0.6567, 0.8782], ["O", 0.8511, 0.7063, 0.733], ["O", 0.8239, 0.168, 0.9645], ["B", 0.5744, 0.8543, 0.7693], ["O", 0.4124, 0.4713, 0.6769], ["Si", 0.8129, 0.342, 0.7277], ["B", 0.7083, 0.9, 0.8104], ["Si", 0.1185, 0.0486, 0.8655], ["O", 0.3273, 0.4732, 0.7568], ["O", 0.3283, 0.9125, 0.8244], ["Si", 0.1618, 0.6028, 0.6329], ["B", 0.4262, 0.51, 0.8863], ["B", 0.5475, 0.4712, 0.7857], ["O", 0.5099, 0.5355, 0.6149], ["O", 0.1014, 0.2748, 0.7501], ["O", 0.9959, 0.9821, 0.9646], ["O", 0.4608, 0.7269, 0.7725], ["O", 0.0894, 0.8607, 0.7305], ["B", 0.2842, 0.937, 0.8484], ["B", 0.0817, 0.5504, 0.7367], ["Si", 0.6348, 0.7776, 0.8992], ["B", 0.6392, 0.0927, 0.7556], ["O", 0.582, 0.8327, 0.8234], ["O", 0.1886, 0.5535, 0.6618], ["B", 0.5673, 0.9521, 0.6292], ["O", 0.2834, 0.895, 0.9194], ["O", 0.7312, 0.4236, 0.735], ["Si", 0.5208, 0.8361, 0.9507], ["B", 0.2246, 0.3788, 0.7406], ["O", 0.9993, 0.0267, 0.7077], ["B", 0.1769, 0.8147, 0.9363], ["O", 0.1489, 0.8799, 0.9597], ["O", 0.9647, 0.4235, 0.7414], ["O", 0.1716, 0.9572, 0.8488], ["O", 0.0846, 0.6141, 0.8027], ["B", 0.3245, 0.2778, 0.8964], ["Si", 0.1144, 0.0153, 0.7268], ["B", 0.1233, 0.6909, 0.7771], ["Si", 0.8914, 0.8778, 0.6401], ["O", 0.7869, 0.8277, 0.9123], ["Si", 0.9656, 0.1257, 0.8234], ["O", 0.9867, 0.4651, 0.9628], ["O", 0.8097, 0.2649, 0.6085], ["O", 0.5517, 0.0028, 0.958], ["O", 0.3602, 0.6229, 0.702], ["B", 0.0618, 0.1553, 0.63], ["O", 0.2284, 0.8366, 0.7796], ["O", 0.9175, 0.2333, 0.8342], ["O", 0.2501, 0.535, 0.8058], ["O", 0.4615, 0.4494, 0.962], ["O", 0.0282, 0.4711, 0.6145], ["O", 0.0882, 0.6939, 0.6392], ["O", 0.6445, 0.9143, 0.6143], ["O", 0.3648, 0.7372, 0.9626], ["Si", 0.3749, 0.5696, 0.7847], ["B", 0.0503, 0.9224, 0.9497], ["Si", 0.6909, 0.1656, 0.9502], ["O", 0.2299, 0.1446, 0.8886], ["O", 0.1054, 0.0681, 0.7575], ["O", 0.5553, 0.9546, 0.6572], ["O", 0.8347, 0.9321, 0.6645], ["O", 0.5373, 0.8193, 0.9179], ["O", 0.3501, 0.9402, 0.8727], ["O", 0.881, 0.1663, 0.6891], ["B", 0.9676, 0.3536, 0.8495], ["O", 0.732, 0.1795, 0.7364], ["B", 0.4177, 0.0745, 0.6264], ["O", 0.0892, 0.1379, 0.8429], ["Si", 0.5467, 0.4569, 0.6848], ["O", 0.4601, 0.2095, 0.7436], ["Si", 0.6572, 0.5702, 0.6278], ["B", 0.9131, 0.3472, 0.6261], ["O", 0.6537, 0.5177, 0.6585], ["O", 0.3938, 0.38, 0.8768], ["B", 0.8724, 0.2758, 0.6788], ["O", 0.2526, 0.7095, 0.8904], ["O", 0.0227, 0.1618, 0.7923], ["O", 0.6045, 0.1492, 0.7773], ["O", 0.7292, 0.1953, 0.9173], ["B", 0.9236, 0.8897, 0.9049], ["O", 0.0704, 0.1563, 0.6576], ["O", 0.2969, 0.6738, 0.6138], ["O", 0.3549, 0.3225, 0.9225], ["O", 0.9005, 0.3438, 0.8743], ["O", 0.5027, 0.2968, 0.6906], ["B", 0.0432, 0.3805, 0.9497], ["O", 0.1733, 0.6274, 0.7561]]}, "structure_after_r2scan": {"lattice_angstrom": [[9.567, 5.524, 0.0], [-9.567, 5.524, 0.0], [0.0, 0.0, 48.558]], "sites_fractional": [["Ga", 0.0022, 0.4952, 0.5753], ["Ga", 0.1656, 0.8376, 0.5768], ["Ga", 0.9973, 0.9998, 0.5779], ["Ga", 0.164, 0.3249, 0.5772], ["Ga", 0.3267, 0.6664, 0.5781], ["Ga", 0.3427, 0.1664, 0.5778], ["Ga", 0.4971, 0.5074, 0.5787], ["Ga", 0.6618, 0.8412, 0.58], ["Ga", 0.499, 0.0016, 0.5752], ["Ga", 0.6669, 0.3483, 0.5779], ["Ga", 0.8226, 0.6528, 0.5769], ["Ga", 0.832, 0.174, 0.5777], ["N", 0.1618, 0.6685, 0.5643], ["N", 0.3328, 0.9987, 0.5629], ["N", 0.1702, 0.1594, 0.565], ["N", 0.3272, 0.4985, 0.5655], ["N", 0.4943, 0.8312, 0.5644], ["N", 0.5001, 0.3424, 0.5645], ["N", 0.6662, 0.6752, 0.5652], ["N", 0.8319, 0.0049, 0.5657], ["N", 0.6642, 0.1745, 0.5651], ["N", 0.8393, 0.4974, 0.5625], ["N", 0.9898, 0.8281, 0.566], ["N", 0.0024, 0.3308, 0.5632], ["Ga", 0.1663, 0.6672, 0.5241], ["Ga", 0.3333, 0.0001, 0.5235], ["Ga", 0.1676, 0.1655, 0.5245], ["Ga", 0.3327, 0.4998, 0.5248], ["Ga", 0.4994, 0.8324, 0.5243], ["Ga", 0.5002, 0.3348, 0.5244], ["Ga", 0.6664, 0.6684, 0.5249], ["Ga", 0.8326, 0.0003, 0.525], ["Ga", 0.6668, 0.1686, 0.5245], ["Ga", 0.8341, 0.4994, 0.5232], ["Ga", 0.9981, 0.8324, 0.5248], ["Ga", 0.0003, 0.3327, 0.5236], ["N", 0.0, 0.5, 0.5112], ["N", 0.1667, 0.8333, 0.5112], ["N", 0.0, 0.0, 0.5112], ["N", 0.1667, 0.3333, 0.5112], ["N", 0.3333, 0.6667, 0.5112], ["N", 0.3333, 0.1667, 0.5112], ["N", 0.5, 0.5, 0.5112], ["N", 0.6667, 0.8333, 0.5112], ["N", 0.5, 0.0, 0.5112], ["N", 0.6667, 0.3333, 0.5112], ["N", 0.8333, 0.6667, 0.5112], ["N", 0.8333, 0.1667, 0.5112], ["Ga", 0.0, 0.5, 0.4708], ["Ga", 0.1667, 0.8333, 0.4708], ["Ga", 0.0, 0.0, 0.4708], ["Ga", 0.1667, 0.3333, 0.4708], ["Ga", 0.3333, 0.6667, 0.4708], ["Ga", 0.3333, 0.1667, 0.4708], ["Ga", 0.5, 0.5, 0.4708], ["Ga", 0.6667, 0.8333, 0.4708], ["Ga", 0.5, 0.0, 0.4708], ["Ga", 0.6667, 0.3333, 0.4708], ["Ga", 0.8333, 0.6667, 0.4708], ["Ga", 0.8333, 0.1667, 0.4708], ["N", 0.1667, 0.6667, 0.4577], ["N", 0.3333, 1.0, 0.4577], ["N", 0.1667, 0.1667, 0.4577], ["N", 0.3333, 0.5, 0.4577], ["N", 0.5, 0.8333, 0.4577], ["N", 0.5, 0.3333, 0.4577], ["N", 0.6667, 0.6667, 0.4577], ["N", 0.8333, 1.0, 0.4577], ["N", 0.6667, 0.1667, 0.4577], ["N", 0.8333, 0.5, 0.4577], ["N", 0.0, 0.8333, 0.4577], ["N", 1.0, 0.3333, 0.4577], ["Ga", 0.1667, 0.6667, 0.4174], ["Ga", 0.3333, 1.0, 0.4174], ["Ga", 0.1667, 0.1667, 0.4174], ["Ga", 0.3333, 0.5, 0.4174], ["Ga", 0.5, 0.8333, 0.4174], ["Ga", 0.5, 0.3333, 0.4174], ["Ga", 0.6667, 0.6667, 0.4174], ["Ga", 0.8333, 1.0, 0.4174], ["Ga", 0.6667, 0.1667, 0.4174], ["Ga", 0.8333, 0.5, 0.4174], ["Ga", 0.0, 0.8333, 0.4174], ["Ga", 1.0, 0.3333, 0.4174], ["N", 0.0, 0.5, 0.4042], ["N", 0.1667, 0.8333, 0.4042], ["N", 0.0, 0.0, 0.4042], ["N", 0.1667, 0.3333, 0.4042], ["N", 0.3333, 0.6667, 0.4042], ["N", 0.3333, 0.1667, 0.4042], ["N", 0.5, 0.5, 0.4042], ["N", 0.6667, 0.8333, 0.4042], ["N", 0.5, 0.0, 0.4042], ["N", 0.6667, 0.3333, 0.4042], ["N", 0.8333, 0.6667, 0.4042], ["N", 0.8333, 0.1667, 0.4042], ["Ga", 0.0, 0.5, 0.3639], ["Ga", 0.1667, 0.8333, 0.3639], ["Ga", 0.0, 0.0, 0.3639], ["Ga", 0.1667, 0.3333, 0.3639], ["Ga", 0.3333, 0.6667, 0.3639], ["Ga", 0.3333, 0.1667, 0.3639], ["Ga", 0.5, 0.5, 0.3639], ["Ga", 0.6667, 0.8333, 0.3639], ["Ga", 0.5, 0.0, 0.3639], ["Ga", 0.6667, 0.3333, 0.3639], ["Ga", 0.8333, 0.6667, 0.3639], ["Ga", 0.8333, 0.1667, 0.3639], ["N", 0.1667, 0.6667, 0.3507], ["N", 0.3333, 1.0, 0.3507], ["N", 0.1667, 0.1667, 0.3507], ["N", 0.3333, 0.5, 0.3507], ["N", 0.5, 0.8333, 0.3507], ["N", 0.5, 0.3333, 0.3507], ["N", 0.6667, 0.6667, 0.3507], ["N", 0.8333, 1.0, 0.3507], ["N", 0.6667, 0.1667, 0.3507], ["N", 0.8333, 0.5, 0.3507], ["N", 0.0, 0.8333, 0.3507], ["N", 1.0, 0.3333, 0.3507], ["H", 0.3333, 1.0, 0.3297], ["H", 0.1667, 0.1667, 0.3297], ["H", 0.3333, 0.5, 0.3297], ["H", 0.5, 0.8333, 0.3297], ["H", 0.6667, 0.6667, 0.3297], ["H", 0.6667, 0.1667, 0.3297], ["H", 0.8333, 0.5, 0.3297], ["H", 0.0, 0.8333, 0.3297], ["H", 1.0, 0.3333, 0.3297], ["Ga", 0.9995, 0.4936, 0.002], ["Ga", 0.1664, 0.8378, 1.0], ["Ga", 0.0025, 0.0011, 0.0017], ["Ga", 0.1678, 0.3373, 0.9994], ["Ga", 0.3402, 0.6735, 0.9987], ["Ga", 0.3375, 0.1737, 0.9989], ["Ga", 0.501, 0.4953, 0.9991], ["Ga", 0.6709, 0.8313, 0.0015], ["Ga", 0.5063, 0.9999, 0.0004], ["Ga", 0.6657, 0.3259, 0.9995], ["Ga", 0.8374, 0.6591, 0.9989], ["Ga", 0.8359, 0.1643, 0.0016], ["N", 0.1676, 0.6687, 0.0113], ["N", 0.3374, 0.0021, 0.0112], ["N", 0.1694, 0.1709, 0.0131], ["N", 0.3364, 0.5049, 0.0123], ["N", 0.5039, 0.8355, 0.0145], ["N", 0.5051, 0.3322, 0.014], ["N", 0.6713, 0.662, 0.0121], ["N", 0.836, 0.9986, 0.0141], ["N", 0.6675, 0.1625, 0.0144], ["N", 0.8325, 0.4926, 0.0135], ["N", 0.9995, 0.8299, 0.0136], ["N", 0.0011, 0.331, 0.0148], ["Ga", 0.1675, 0.6674, 0.0528], ["Ga", 0.3346, 0.0012, 0.0527], ["Ga", 0.1675, 0.1681, 0.0531], ["Ga", 0.3339, 0.5008, 0.0526], ["Ga", 0.5004, 0.8339, 0.0538], ["Ga", 0.501, 0.3333, 0.0533], ["Ga", 0.6672, 0.6651, 0.0527], ["Ga", 0.8335, 0.9999, 0.0538], ["Ga", 0.6666, 0.1664, 0.0538], ["Ga", 0.8323, 0.4986, 0.0534], ["Ga", 0.9992, 0.8323, 0.0535], ["Ga", 0.0004, 0.3327, 0.0541], ["N", 0.0, 0.5, 0.0667], ["N", 0.1667, 0.8333, 0.0667], ["N", 0.0, 0.0, 0.0667], ["N", 0.1667, 0.3333, 0.0667], ["N", 0.3333, 0.6667, 0.0667], ["N", 0.3333, 0.1667, 0.0667], ["N", 0.5, 0.5, 0.0667], ["N", 0.6667, 0.8333, 0.0667], ["N", 0.5, 0.0, 0.0667], ["N", 0.6667, 0.3333, 0.0667], ["N", 0.8333, 0.6667, 0.0667], ["N", 0.8333, 0.1667, 0.0667], ["Ga", 0.0, 0.5, 0.107], ["Ga", 0.1667, 0.8333, 0.107], ["Ga", 0.0, 0.0, 0.107], ["Ga", 0.1667, 0.3333, 0.107], ["Ga", 0.3333, 0.6667, 0.107], ["Ga", 0.3333, 0.1667, 0.107], ["Ga", 0.5, 0.5, 0.107], ["Ga", 0.6667, 0.8333, 0.107], ["Ga", 0.5, 0.0, 0.107], ["Ga", 0.6667, 0.3333, 0.107], ["Ga", 0.8333, 0.6667, 0.107], ["Ga", 0.8333, 0.1667, 0.107], ["N", 0.1667, 0.6667, 0.1202], ["N", 0.3333, 1.0, 0.1202], ["N", 0.1667, 0.1667, 0.1202], ["N", 0.3333, 0.5, 0.1202], ["N", 0.5, 0.8333, 0.1202], ["N", 0.5, 0.3333, 0.1202], ["N", 0.6667, 0.6667, 0.1202], ["N", 0.8333, 1.0, 0.1202], ["N", 0.6667, 0.1667, 0.1202], ["N", 0.8333, 0.5, 0.1202], ["N", 0.0, 0.8333, 0.1202], ["N", 1.0, 0.3333, 0.1202], ["Ga", 0.1667, 0.6667, 0.1605], ["Ga", 0.3333, 1.0, 0.1605], ["Ga", 0.1667, 0.1667, 0.1605], ["Ga", 0.3333, 0.5, 0.1605], ["Ga", 0.5, 0.8333, 0.1605], ["Ga", 0.5, 0.3333, 0.1605], ["Ga", 0.6667, 0.6667, 0.1605], ["Ga", 0.8333, 1.0, 0.1605], ["Ga", 0.6667, 0.1667, 0.1605], ["Ga", 0.8333, 0.5, 0.1605], ["Ga", 0.0, 0.8333, 0.1605], ["Ga", 1.0, 0.3333, 0.1605], ["N", 0.0, 0.5, 0.1736], ["N", 0.1667, 0.8333, 0.1736], ["N", 0.0, 0.0, 0.1736], ["N", 0.1667, 0.3333, 0.1736], ["N", 0.3333, 0.6667, 0.1736], ["N", 0.3333, 0.1667, 0.1736], ["N", 0.5, 0.5, 0.1736], ["N", 0.6667, 0.8333, 0.1736], ["N", 0.5, 0.0, 0.1736], ["N", 0.6667, 0.3333, 0.1736], ["N", 0.8333, 0.6667, 0.1736], ["N", 0.8333, 0.1667, 0.1736], ["Ga", 0.0, 0.5, 0.2139], ["Ga", 0.1667, 0.8333, 0.2139], ["Ga", 0.0, 0.0, 0.2139], ["Ga", 0.1667, 0.3333, 0.2139], ["Ga", 0.3333, 0.6667, 0.2139], ["Ga", 0.3333, 0.1667, 0.2139], ["Ga", 0.5, 0.5, 0.2139], ["Ga", 0.6667, 0.8333, 0.2139], ["Ga", 0.5, 0.0, 0.2139], ["Ga", 0.6667, 0.3333, 0.2139], ["Ga", 0.8333, 0.6667, 0.2139], ["Ga", 0.8333, 0.1667, 0.2139], ["N", 0.1667, 0.6667, 0.2271], ["N", 0.3333, 1.0, 0.2271], ["N", 0.1667, 0.1667, 0.2271], ["N", 0.3333, 0.5, 0.2271], ["N", 0.5, 0.8333, 0.2271], ["N", 0.5, 0.3333, 0.2271], ["N", 0.6667, 0.6667, 0.2271], ["N", 0.8333, 1.0, 0.2271], ["N", 0.6667, 0.1667, 0.2271], ["N", 0.8333, 0.5, 0.2271], ["N", 0.0, 0.8333, 0.2271], ["N", 1.0, 0.3333, 0.2271], ["H", 0.3333, 1.0, 0.2481], ["H", 0.1667, 0.1667, 0.2481], ["H", 0.3333, 0.5, 0.2481], ["H", 0.5, 0.8333, 0.2481], ["H", 0.6667, 0.6667, 0.2481], ["H", 0.6667, 0.1667, 0.2481], ["H", 0.8333, 0.5, 0.2481], ["H", 0.0, 0.8333, 0.2481], ["H", 1.0, 0.3333, 0.2481], ["O", 0.6643, 0.8692, 0.8711], ["O", 0.4822, 0.0503, 0.7028], ["O", 0.9908, 0.7275, 0.7663], ["O", 0.6612, 0.282, 0.9628], ["O", 0.4991, 0.0036, 0.6145], ["Si", 0.9469, 0.5679, 0.9434], ["O", 0.8685, 0.4778, 0.9165], ["O", 0.9688, 0.9622, 0.8829], ["O", 0.5491, 0.6127, 0.8907], ["O", 0.1412, 0.613, 0.7125], ["O", 0.7338, 0.5118, 0.6071], ["Si", 0.4439, 0.9648, 0.6746], ["Si", 0.9534, 0.0944, 0.6816], ["O", 0.8746, 0.6292, 0.9629], ["O", 0.2565, 0.3886, 0.7199], ["Si", 0.7213, 0.5864, 0.7382], ["O", 0.3727, 0.1255, 0.7962], ["B", 0.1213, 0.2006, 0.7721], ["O", 0.4258, 0.7615, 0.8568], ["Si", 0.4434, 0.1693, 0.7129], ["O", 0.0173, 0.8805, 0.9235], ["O", 0.0783, 0.5325, 0.8415], ["O", 0.4287, 0.1753, 0.6112], ["O", 0.4738, 0.5658, 0.7983], ["O", 0.3929, 0.0461, 0.6531], ["B", 0.4082, 0.3308, 0.95], ["O", 0.3398, 0.2027, 0.9624], ["B", 0.1408, 0.5989, 0.8164], ["Si", 0.2529, 0.6483, 0.6892], ["O", 0.1346, 0.2752, 0.6133], ["O", 0.8579, 0.3791, 0.7012], ["O", 0.2815, 0.12, 0.7071], ["B", 0.3032, 0.8661, 0.8949], ["B", 0.3019, 0.9833, 0.8013], ["O", 0.646, 0.8234, 0.9649], ["O", 0.017, 0.3549, 0.9224], ["O", 0.6462, 0.6053, 0.765], ["O", 0.72, 0.9598, 0.7866], ["O", 0.5813, 0.0173, 0.7599], ["O", 0.9805, 0.0222, 0.6181], ["Si", 0.4987, 0.2363, 0.778], ["B", 0.9822, 0.7866, 0.7431], ["O", 0.7852, 0.7473, 0.6261], ["O", 0.6142, 0.5495, 0.7124], ["O", 0.1027, 0.6849, 0.9341], ["O", 0.8484, 0.023, 0.8287], ["O", 0.0297, 0.865, 0.6511], ["O", 0.1415, 0.3626, 0.9631], ["Si", 0.885, 0.3462, 0.9052], ["O", 0.8918, 0.353, 0.6554], ["B", 0.5639, 0.8488, 0.8524], ["O", 0.3199, 0.8071, 0.6781], ["B", 0.0996, 0.8226, 0.6338], ["B", 0.3434, 0.4765, 0.6998], ["O", 0.517, 0.3846, 0.7862], ["O", 0.3123, 0.5511, 0.882], ["O", 0.1747, 0.9018, 0.612], ["B", 0.332, 0.68, 0.8762], ["O", 0.8546, 0.7331, 0.7298], ["O", 0.8302, 0.172, 0.9643], ["B", 0.5896, 0.918, 0.7751], ["O", 0.4001, 0.4271, 0.6808], ["Si", 0.8484, 0.3883, 0.7348], ["B", 0.727, 0.9651, 0.8147], ["Si", 0.1222, 0.0699, 0.8702], ["O", 0.335, 0.5579, 0.755], ["O", 0.332, 0.9436, 0.8264], ["Si", 0.1496, 0.5968, 0.6333], ["B", 0.4155, 0.5167, 0.883], ["B", 0.5465, 0.5187, 0.7834], ["O", 0.5191, 0.5459, 0.6155], ["O", 0.156, 0.3339, 0.7653], ["O", 0.9984, 0.9832, 0.9647], ["O", 0.4759, 0.7916, 0.7778], ["O", 0.0918, 0.8933, 0.729], ["B", 0.2874, 0.9631, 0.8508], ["B", 0.1141, 0.6034, 0.7406], ["Si", 0.6352, 0.7771, 0.8987], ["B", 0.6691, 0.1578, 0.7633], ["O", 0.6004, 0.9115, 0.8275], ["O", 0.1725, 0.5473, 0.6625], ["B", 0.5766, 0.9487, 0.6298], ["O", 0.2938, 0.907, 0.9215], ["O", 0.7541, 0.4594, 0.7407], ["Si", 0.5265, 0.8415, 0.9504], ["B", 0.2478, 0.4259, 0.7468], ["O", 0.0242, 0.0751, 0.708], ["B", 0.1872, 0.8217, 0.9379], ["O", 0.1532, 0.8842, 0.9607], ["O", 0.9999, 0.4782, 0.7484], ["O", 0.1749, 0.9832, 0.8519], ["O", 0.0884, 0.6698, 0.8039], ["B", 0.3381, 0.288, 0.8981], ["Si", 0.1395, 0.0542, 0.7254], ["B", 0.1235, 0.7507, 0.7788], ["Si", 0.9025, 0.8871, 0.642], ["O", 0.7825, 0.8135, 0.9126], ["Si", 0.9977, 0.1638, 0.8257], ["O", 0.9913, 0.4657, 0.9627], ["O", 0.8283, 0.2225, 0.6138], ["O", 0.5605, 0.0091, 0.9575], ["O", 0.3722, 0.6118, 0.697], ["B", 0.0668, 0.1653, 0.6297], ["O", 0.2148, 0.8985, 0.7825], ["O", 0.9762, 0.2972, 0.8289], ["O", 0.2557, 0.5915, 0.8071], ["O", 0.479, 0.4578, 0.9629], ["O", 0.0179, 0.4618, 0.6151], ["O", 0.078, 0.6917, 0.6375], ["O", 0.646, 0.9004, 0.6152], ["O", 0.3714, 0.7457, 0.9632], ["Si", 0.3804, 0.6302, 0.7857], ["B", 0.051, 0.9205, 0.95], ["Si", 0.6999, 0.1723, 0.9492], ["O", 0.2311, 0.1537, 0.8948], ["O", 0.1563, 0.1248, 0.755], ["O", 0.5702, 0.9583, 0.6576], ["O", 0.848, 0.9432, 0.6665], ["O", 0.5405, 0.8203, 0.9179], ["O", 0.353, 0.9639, 0.875], ["O", 0.8749, 0.1807, 0.6874], ["B", 0.994, 0.3963, 0.8481], ["O", 0.7767, 0.2289, 0.7454], ["B", 0.4324, 0.0768, 0.6268], ["O", 0.1, 0.1726, 0.8501], ["Si", 0.5533, 0.4479, 0.6864], ["O", 0.4744, 0.2101, 0.7446], ["Si", 0.6641, 0.5756, 0.629], ["B", 0.9082, 0.3369, 0.6288], ["O", 0.6534, 0.5188, 0.6595], ["O", 0.3764, 0.3813, 0.8767], ["B", 0.8742, 0.3019, 0.682], ["O", 0.2587, 0.7282, 0.8905], ["O", 0.0591, 0.1488, 0.7964], ["O", 0.6403, 0.2286, 0.783], ["O", 0.7422, 0.2059, 0.9166], ["B", 0.9206, 0.8872, 0.9062], ["O", 0.0691, 0.1769, 0.6572], ["O", 0.2869, 0.6644, 0.6145], ["O", 0.408, 0.3391, 0.9219], ["O", 0.9196, 0.3539, 0.873], ["O", 0.5415, 0.2993, 0.6925], ["B", 0.0504, 0.3846, 0.9494], ["O", 0.1912, 0.7064, 0.7577]]}, "definitions": "The barrier for holes is the channel's valence edge less the insulator's, and that for electrons is the insulator's conduction edge less the channel's. By our own rule, the glass's valence edge passes over one filled level for every 20 anions, which in oxides usually puts it 0.2 to 0.7 eV under the highest, and with nitrogen can put it further. Its conduction edge passes over up to as many empty levels that are spread over fewer than ten atoms.", "run_times": ["r²SCAN and HSE06 on the channel's crystal (4 atoms): 11 s on 16 vCPUs (Intel Xeon).", "melt, quench and vibrations of the glass with PET-MAD, 6 runs (127 atoms): 986 to 2,256 s each on 4 vCPUs (AMD EPYC, Intel Xeon).", "r²SCAN relaxation of the glass in the DFT code, 6 runs (127 atoms): 187 to 671 s each on 16 vCPUs (AMD EPYC).", "levels of the glass in the DFT code, once with HSE06 and twice with dielectric-dependent PBE0, 6 runs (127 atoms): 265 to 367 s each on 16 vCPUs (AMD EPYC, Intel Xeon).", "melt and quench of the insulator on the channel with PET-MAD, 10 runs (312 atoms): 804 to 2,173 s each on 16 vCPUs (AMD EPYC, Intel Xeon).", "r²SCAN relaxation of the stack in the DFT code, 10 runs (402 atoms): 399 to 2,012 s each on 16 vCPUs (AMD EPYC, Intel Xeon)."]}